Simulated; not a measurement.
{"formula": "BaAgAl2", "space_group": "Cmcm", "property": "relaxed structure and formation energy", "method": {"name": "r²SCAN", "program": "dft", "known_error": "On alloys and other crystals with few anions or none in our tests, it missed measured formation enthalpies by 0.05 eV per atom and volumes by 1.5% on average. Its competing phases and elements may have used any of our builds. Put on one zero, their energies agreed within 0.13 meV per atom in nine of ten, but about one magnetic run in fifty ended in another state."}, "notes": ["A learned potential took the relaxation's first steps, and DFT finished it. No distortion of lower symmetry was looked for, except any that an order of spins or orbitals brings, so the crystal may be unstable against one.", "The hull is built from a list of measured and predicted phases of these elements, in the same method. Most of those were relaxed by a learned potential and then loosely by DFT, which in a few left the potential's cell as it was.", "In our tests the cohesive energies of 22 transition metals missed by 0.4 eV per atom on average, and a compound carries its elements' errors in proportion.", "The states at the Fermi level are averaged over about 0.1 eV.", "The formation energy is relative to bcc Ba, fcc Ag and fcc Al.", "Our list of phases has no other structure of this formula, so none was compared."], "structure": {"cell": {"a": 4.383, "b": 12.587, "c": 7.574}, "sites": [["Ba", "4c", 0, 0.0421, 0.25], ["Ag", "4c", 0, 0.7684, 0.25], ["Al", "8f", 0, 0.315, 0.0663]], "relaxed_in": "r²SCAN", "before_relaxation": {"source": "a calculated one from the Alexandria database", "space_group": "Cmcm", "cell": {"a": 4.411, "b": 12.684, "c": 7.549}, "sites": [["Ba", "4c", 0, 0.0464, 0.25], ["Ag", "4c", 0, 0.7724, 0.25], ["Al", "8f", 0, 0.32, 0.0645]]}}, "values": {"formation_energy_eV_per_atom": -0.276, "energy_above_hull_meV_per_atom": 28, "cohesive_energy_eV_per_atom": 3.3, "band_gap_eV": 0.0, "states_at_fermi_level_per_eV_per_atom": 0.47, "unenhanced_sommerfeld_coefficient_mJ_per_K2_per_mol_of_atoms": 1.11, "density_g_per_cm3": 4.76, "volume_Å3_per_atom": 26.11, "magnetic_order": "none", "dimensions_of_bonding": 3, "is_polar": false, "nearest_neighbours_Å": {"Ag–Al": 2.62, "Ba–Ag": 3.44}, "neighbours": {"Ba": "3 Ag (1 at 3.44 and 2 at 3.59 Å), 10 Al (6 at 3.71 and 4 at 3.86 Å) and 4 Ba (2 at 3.93 and 2 at 4.38 Å)", "Ag": "6 Al (2 at 2.62 and 4 at 2.66 Å) and 3 Ba (1 at 3.44 and 2 at 3.59 Å)", "Al": "3 Ag (1 at 2.62 and 2 at 2.66 Å), 3 Al (1 at 2.78 and 2 at 2.91 Å) and 5 Ba (3 at 3.71 and 2 at 3.86 Å)"}, "lowest_mixture_of_other_formulas": [{"formula": "Ba2Ag5Al5", "space_group": "Amm2", "share_of_atoms": 0.6, "formation_energy_eV_per_atom": -0.306, "structure_is_from": "the Materials Project"}, {"formula": "Ba21Al40", "space_group": "P31m", "share_of_atoms": 0.218, "formation_energy_eV_per_atom": -0.298, "structure_is_from": "the Materials Project"}, {"formula": "Ba7Al10", "space_group": "R-3m", "share_of_atoms": 0.182, "formation_energy_eV_per_atom": -0.299, "structure_is_from": "the Materials Project"}], "energy_above_that_mixture_meV_per_atom": 28}, "notes_on_the_results": {"notes": ["No moments survive from a start with parallel spins."]}, "run_times": {"relaxation_and_ground_state": ["The learned potential PET-MAD, first guess at the structure, which DFT may not use (8 atoms): 14 s on 4 vCPUs (Intel Xeon).", "r²SCAN single point, 4 runs (8 atoms): from 8 s (162 k-points, light settings) to 20 s (432 k-points) on 4 vCPUs (AMD EPYC), summing to 55 s.", "r²SCAN relaxation, 2 runs (8 atoms): 9 s (192 k-points, 6 steps) and 13 s (432 k-points, 4 steps) on 16 vCPUs (AMD EPYC).", "r²SCAN single point with band energies (8 atoms, 240 k-points, bands at 208 k-points): 10 s on 16 vCPUs (AMD EPYC).", "Together these used 13 vCPU-minutes."]}}